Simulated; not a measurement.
{"formula": "Mg3Al14O24", "space_group": "Cm", "property": "point defect", "of": {"defect": "Al vacancy", "site": ["Al", "4b", 0.004, 0.2481, 0.3804]}, "method": {"name": "HSE06 supercell at one k-point, with the atoms held where r²SCAN left them after a search in PBEsol, and corrected for its size", "program": "VASP 6.6.1, with our DFT code for the band gap and the permittivities, and pydefect 0.10.1 for the correction", "known_error": "This sort of defect wasn't checked systematically, but donors' levels deeper than 0.1 eV were 0.3 eV from measured ones on average, and anion vacancies' 0.5 eV; it binds localised holes less deeply than our study in r²SCAN, by up to 2 eV in the widest gaps."}, "notes": ["At a charge of −1 or above, the vacancy's holes can bond the anions around it in many ways. So further starting structures brought those anions together, or moved one towards the empty site. The most promising new structures, if any, were also relaxed in r²SCAN, and count where it finds them clearly lower. A still lower one isn't ruled out.", "Only the nearest neighbours are listed, so longer bonds may be left out.", "The remaining notes are on the crystal's structure and ground state.", "The gap in r²SCAN is typically 20 to 30% too narrow, by our tests."], "caution": "Some of these results are doubtful; see the notes after them.", "values": {"host_band_gap_eV": 6.43, "stable_charges": null, "transition_levels": [{"charges": "+1/-1", "above_valence_band_eV": null, "below_conduction_band_eV": null}, {"charges": "-1/-2", "above_valence_band_eV": 1.46, "below_conduction_band_eV": 4.97}, {"charges": "-2/-3", "above_valence_band_eV": 2.19, "below_conduction_band_eV": 4.25}]}, "structure": {"cell": {"a": 18.573, "b": 5.679, "c": 8.019, "beta": 114.62}, "sites": [["Mg", "2a", 0, 0, 0], ["Mg", "2a", 0.1724, 0, 0.4174], ["Mg", "2a", 0.5067, 0, 0.755], ["Al", "2a", 0.0913, 0, 0.7106], ["Al", "2a", 0.3333, 0, 0.3383], ["Al", "2a", 0.4166, 0, 0.0467], ["Al", "2a", 0.588, 0, 0.2076], ["Al", "2a", 0.668, 0, 0.672], ["Al", "2a", 0.752, 0, 0.3736], ["Al", "2a", 0.8396, 0, 0.0851], ["Al", "2a", 0.9195, 0, 0.5448], ["Al", "4b", 0.004, 0.2481, 0.3804], ["Al", "4b", 0.1732, 0.2453, 0.0374], ["Al", "4b", 0.3337, 0.242, 0.7231], ["O", "2a", 0.0773, 0, 0.462], ["O", "2a", 0.0963, 0, 0.953], ["O", "2a", 0.2467, 0, 0.1356], ["O", "2a", 0.2669, 0, 0.6333], ["O", "2a", 0.4134, 0, 0.8079], ["O", "2a", 0.4235, 0, 0.2989], ["O", "2a", 0.5816, 0, 0.4526], ["O", "2a", 0.5979, 0, 0.9872], ["O", "2a", 0.7517, 0, 0.1263], ["O", "2a", 0.7557, 0, 0.6238], ["O", "2a", 0.9064, 0, 0.7604], ["O", "2a", 0.9242, 0, 0.3048], ["O", "4b", 0.0005, 0.2216, 0.608], ["O", "4b", 0.0052, 0.2798, 0.151], ["O", "4b", 0.1614, 0.2519, 0.7937], ["O", "4b", 0.1711, 0.2807, 0.279], ["O", "4b", 0.3358, 0.2706, 0.4615], ["O", "4b", 0.3471, 0.2528, 0.9654]], "relaxed_in": "r²SCAN", "starting_structure": "a calculated one from the Materials Project"}, "ground_state": {"method": "r²SCAN", "program": "our DFT code", "energy_above_hull_meV_per_atom": 21, "magnetic_order": "none"}, "notes_on_the_results": {"notes": ["Charges from +3 to −3 were calculated, in a supercell of 82 atoms whose images lie 9.7 Å apart. There, at one mean-value k-point, away from Γ, VASP relaxed 54 defect structures with PBEsol, and then, with r²SCAN, the best at each charge that the defect held. A relaxation stops, often at its first step in the second functional, once it is predicted to gain under 4 meV more in the first or 8 meV in the second, and that gain is counted. One that runs out of steps may have up to 50 meV left. The size correction (after Kumagai and Oba) uses a static permittivity of 8.1 to 8.6 by axis. Of three sites it is on the one that is lowest at a charge of −3, by 0.71 and 1.38 eV in PBEsol. Its other charges were started only there, and on another site its levels may differ. Of the eleven sites that Al has, only three were calculated.", "VASP then ran HSE06 on four of the defect's structures and on the perfect cell, with the atoms held. Those are the states that were stable in r²SCAN or might become so, and the hybrid hasn't tested any other charge. The valence-band top is the perfect cell's highest level, moved by r²SCAN's step from its k-point to the true top, and the gap of 6.4 eV is HSE06's by our DFT code.", "As the Fermi level rises through the gap, the defect's charge seems to go from +1 to −1, then −2, then −3. (+1/−1) isn't settled: at a charge of 0, its hole might trap itself in so polar a crystal, and no distortion that would trap it was calculated. Whatever that state's energy, the charges +1 and −1 cross 0.61 eV above the valence-band top and 5.83 eV below the conduction-band bottom, so the acceptor level is at least that deep. The charge of +1 may not be stable at all, since the state at a charge of 0 may lie lower. (−1/−2) lies 1.46 eV above the valence-band top and 4.97 eV below the conduction-band bottom. (−2/−3) lies 2.19 eV above the valence-band top and 4.25 eV below the conduction-band bottom.", "Counting from the valence-band top, the study from r²SCAN's energies, in the same gap, has (+1/−2) unsettled at 0.56 eV; (−2/−3) at 3.12 eV. That study's energy at a charge of −2 isn't plain r²SCAN's, whose self-interaction tends to spread a carrier. The trapped hole's energy is taken from its orbital, as calculated in the same structure without that carrier. Not all of that study's levels are settled.", "At a charge of −3, its 6 nearest O (at first 1.86 to 1.97 Å away) move about 0.2 Å outwards. At a charge of −2, with one unpaired electron and 78% of the atoms' spin on one O, its 6 nearest O (at first 1.86 to 1.97 Å away) move about 0.2 Å outwards. At a charge of −1, its 6 nearest O (at first 1.86 to 1.97 Å away) move by up to 0.3 Å outwards and 0.2 Å inwards, and two O have formed a bond of 1.53 Å. At a charge of +1, one O atom nearby moves 1.6 Å towards the site, and then has 2 O at 1.47 to 1.53 Å.", "At a charge of +1, HSE06 leaves a force of 1.5 eV/Å, net of any in the perfect cell, on an atom, so that state might gain up to some tenths of an eV by relaxing. With self-interaction taken out, the study in r²SCAN traps a hole 3.12 eV from the valence-band top, at a charge of −2. Methods can differ by half an eV or more on such a carrier, even on one structure.", "The study in r²SCAN has these doubts, which the hybrid hasn't tested. With the Fermi level at the valence-band top, Mg on Al's site and a distant vacancy of Mg together cost 1.9 eV less, so there this vacancy may turn into such a pair.", "HSE06 often makes so wide a gap too narrow, by a few tenths of an eV or, in the widest, by over 2 eV, so levels may lie further from one edge or both than is given, and one just inside the true gap may be missed."]}, "run_times": {"this_property": ["Our DFT code, r²SCAN single point (41 atoms, 24 k-points): 41 s on 4 vCPUs (Intel Xeon).", "Our DFT code, HSE06 single point (41 atoms, 16 k-points): 83 s on 16 vCPUs (AMD EPYC).", "Our DFT code, r²SCAN single point with band energies (41 atoms, 48 k-points, bands at 4 k-points): 14 s on 16 vCPUs (AMD EPYC).", "Our DFT code, r²SCAN DFPT Γ-point phonons, permittivity and Born charges with their ground state (41 atoms, 24 k-points, further k-points of its own for the field's response): 1.9 min on 16 vCPUs (AMD EPYC).", "pydefect, finite-size charge corrections, 69 runs: 2 to 4 s each on 4 vCPUs, summing to 2.5 min.", "Its runs, timed or not, include those on the perfect crystal, and the semilocal search for the defect's structures."]}}